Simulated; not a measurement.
{"material": "amorphous In₇₆Sn₁₇Hf₇ oxide", "nominal_atomic_percent": {"Hf": 2.67, "In": 29.01, "O": 61.83, "Sn": 6.49}, "how_its_cells_were_made": "The learned potential PET-MAD-S 1.6 cooled 6 melts of about 99 atoms (starting temperature 3300 to 3600 K) at 72 to 660 K/ps, with its pressure corrected to DFT's, to 45% of their starting temperature, and then to 300 K in a few ps. VASP, in r²SCAN+rVV10 without spin, then relaxed each glass's atoms and volume at 0 K. Springs kept the hot anions from pairing. So fast a quench leaves more disorder than a real glass has, and the composition may really crystallise or unmix.", "cell": "Number 6 of 6. One cell's values scatter about the glass's.", "atoms_in_the_cell": {"Hf": 3, "In": 28, "O": 60, "Sn": 6}, "structure": {"method": "A learned potential's quench, last relaxed in r²SCAN+rVV10 by our DFT code.", "cubic_cell_side_angstrom": 10.936, "positions_angstrom": {"Hf": [[9.45, 5.47, 6.36], [0.95, 0.87, 5.37], [1.8, 3.05, 2.9]], "In": [[10.12, 6.53, 3.42], [8.61, 6.19, 9.61], [5.13, 2.82, 1.02], [9.14, 2.89, 3.34], [3.31, 0.33, 2.79], [7.15, 7.74, 6.03], [8.6, 3.13, 10.45], [2.25, 10.53, 8.33], [2.34, 8.78, 5.21], [0.94, 1.77, 10.83], [5.74, 1.29, 8.79], [7.8, 9.75, 8.52], [4.82, 6.4, 0.1], [10.9, 10.54, 2.53], [0.13, 8.89, 10.19], [6.36, 4.66, 7.46], [7.79, 8.56, 0.81], [5.05, 4.97, 3.86], [8.1, 10.55, 4.09], [1.01, 5.46, 0.32], [0.73, 2.98, 7.98], [3.51, 4.15, 9.01], [7.37, 0.69, 1.02], [8.46, 1.88, 6.59], [1.99, 5.31, 5.41], [3.89, 2.49, 6.21], [4.15, 7.78, 8.1], [5.23, 10.18, 6.0]], "O": [[6.64, 2.16, 10.59], [1.25, 1.02, 1.78], [10.74, 4.92, 7.75], [2.33, 6.92, 6.65], [2.8, 6.74, 0.61], [0.79, 6.32, 2.2], [8.65, 10.24, 2.04], [8.87, 2.06, 1.42], [4.7, 8.23, 10.06], [5.21, 4.07, 5.66], [6.83, 10.18, 10.47], [7.79, 6.38, 7.46], [1.66, 10.4, 3.89], [2.4, 3.89, 6.89], [0.96, 3.61, 1.17], [0.51, 7.97, 4.43], [1.83, 8.38, 8.95], [10.1, 10.5, 4.5], [8.69, 4.87, 3.38], [5.53, 6.38, 2.32], [0.38, 8.89, 1.34], [8.2, 3.91, 6.31], [4.81, 5.87, 8.45], [3.46, 2.33, 2.08], [6.66, 9.23, 4.54], [2.91, 4.59, 3.72], [1.91, 5.33, 9.37], [0.85, 9.95, 6.49], [7.76, 0.9, 8.27], [0.76, 10.81, 9.78], [8.97, 7.21, 5.12], [6.34, 3.91, 2.36], [6.09, 8.88, 7.5], [10.71, 6.73, 10.0], [8.93, 8.61, 9.88], [2.24, 2.47, 9.38], [9.01, 4.94, 0.51], [6.98, 6.64, 0.05], [5.51, 1.12, 6.58], [5.02, 3.09, 8.12], [4.39, 4.4, 10.91], [10.35, 7.38, 7.27], [2.64, 1.83, 4.5], [7.73, 4.36, 9.06], [7.98, 1.59, 4.54], [0.14, 2.28, 3.89], [3.19, 7.58, 3.59], [8.48, 7.28, 2.27], [4.24, 9.9, 4.18], [10.9, 5.16, 4.96], [3.18, 9.61, 1.42], [10.54, 1.82, 6.61], [8.55, 9.6, 6.53], [10.36, 2.53, 9.62], [3.52, 9.37, 6.9], [4.16, 0.06, 9.5], [5.5, 6.91, 4.97], [2.3, 1.12, 6.91], [5.89, 8.95, 1.7], [5.29, 0.61, 1.46]], "Sn": [[7.54, 5.52, 1.8], [0.99, 6.64, 8.24], [10.26, 8.8, 5.84], [4.79, 9.91, 0.18], [5.18, 8.18, 3.39], [2.05, 7.92, 1.98]]}}, "density": {"method": "The volume that VASP's r²SCAN+rVV10 gave after the learned potential's quench.", "known_error": "It was 4% from the measured density (root mean square) in 45 oxide glasses and dense films.", "g_per_cm3": 6.88}, "thermal_conductivity": {"method": "Calculated by the harmonic theory of Allen and Feldman, in r²SCAN+rVV10 without spin, by our plane-wave PAW DFT code. That relaxed the cell's atoms again at its volume, to 0.003 eV/Å, and found its force constants by perturbation theory, at 500 eV and Γ. They were interpolated to 4×4×4 wavevectors, with the long-ranged forces of the Born charges. A mode's diffusivity sums its couplings to the others by the heat flux, and we gave that sum's delta function a Gaussian's standard deviation of 1 meV, which is four spacings of the lower half of the modes. The modes have Bose–Einstein statistics, and the structure is frozen at every temperature. Anharmonicity, the long free paths of sound waves, any electrons' heat and a film's interfaces are left out.", "known_error": "It usually reads low, and it failed its check on films. For about 55 bulk oxide glasses at room temperature, it gave a median 0.8 of the measured value, and 0.65 to 1.1 for eight in ten. About a quarter of those were measured as diffusivities, which we multiplied by our own heat capacities. For 19 oxide and nitride films the median was 0.8 too, but that range was 0.5 to 1.6, and it predicted the changes between one laboratory's films no better than assuming none. In–Zn and In–Ga–Zn oxides read 0.45 to 0.75, and no oxide of Hf or Zr could be checked. Other temperatures are nearly unchecked, and the cold values can be much lower still, as Si₃N₄'s was at 100 K.", "cautions": ["Some of these results are doubtful; see the notes after them."], "at_300_k_w_per_m_k": 0.76, "along_x_y_and_z_at_300_k_w_per_m_k": [0.722, 0.782, 0.775], "by_temperature_w_per_m_k": {"100 K": 0.425, "150 K": 0.556, "200 K": 0.649, "250 K": 0.714, "300 K": 0.76, "400 K": 0.815, "500 K": 0.845, "600 K": 0.862}, "notes_on_the_results": {"cautions": ["In this cell, the Bragg reflections are near or over our limit for a glass, so there may be some crystalline order."]}}, "dielectric_response": {"method": "Perturbation theory in r²SCAN+rVV10 by our DFT code, on a shifted 2×2×2 mesh, with the ions' part from the harmonic modes at Γ. One soft mode can dominate that part in a cell.", "known_error": "These weren't themselves checked against measurements. In 356 oxide cells both constants were a median 2% above those of a method in VASP, whose static constant erred by about 25% against measured oxides. That one was 1.6 to 1.8 times too high for five of nine films with much La or Zr, and only 0.4 to 0.6 of the four highest measured constants, those of Nb₂O₅, SrTa₂O₆, LaLuO₃ and a bismuth borate.", "electronic_dielectric_constant": 4.39, "static_dielectric_constant": 14.7, "mean_born_charges_e": {"Hf": 4.71, "In": 3.28, "O": -2.16, "Sn": 3.93}}, "notes_on_the_results": {"remarks": ["3 of the 6 melts showed Bragg peaks at first, and ended amorphous only when cooled again, faster."]}, "run_times": ["r²SCAN+rVV10 relaxation, perturbation theory with a field and Allen–Feldman sums in our DFT code (97 atoms): 666 s on 16 vCPUs (AMD EPYC)."]}